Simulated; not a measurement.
{"formula": "Ba12Pt2Bi5", "space_group": "C2/m", "property": "orbital make-up of the electronic states", "method": {"name": "r²SCAN+rVV10, with Löwdin's projections of the states", "program": "our DFT code", "known_error": "In our tests on 61 crystals, our DFT code and VASP agreed within 0.05 eV on a centre and 1 point on a share nine times in ten, but another choice of orbitals often changes a share by 10 to 60% of itself, and typically moves a centre by 0.1 eV, or by 0.3 for an early metal's d and 0.7 for a metal's p."}, "notes": ["Our DFT code projects the states on free atoms' orbitals, made orthogonal by Löwdin's method, and our own script averages over energy, so counts and shares are approximate.", "A shell's centre is the mean energy of the middle 80% of its filled states, over all its element's atoms, and its marks are the means around their 10% and 90% points. Its count includes its share of the bonds, so a formally empty shell has one too.", "Energies are from the Fermi level, and states are counted down to −12 eV, or −17 for Ba 5p, Bi 6s and Bi 6p. A shell may have gaps between its marks, so its centre is a mean and needn't be a level. Weight in a distant band can pull a mark far out, and the centre too.", "Densities of states are of both spins, and are converged to about 5%, except beside narrow peaks and in dips. Those at the Fermi level are averaged over about 0.1 eV, so beside a steep edge they take in its tail.", "The rest of the states lies in shells that aren't named, such as most elements' outer s, or in no orbital, as between the atoms. Most metals' empty p shells aren't projected on, so their neighbours' counts and shares take in part of that weight.", "The empty d shell of Ba is projected on for the shares, and not for the counts.", "The d shell of Ba is wide enough to take in part of the neighbours' states, so its weight at the Fermi level can be too high.", "These states are calculated without spin–orbit coupling, which would split Ba 5p, Bi 6p and Pt 5d."], "caution": "The crystal's structure or ground state is in some doubt; see the notes after the results.", "structure": {"cell": {"a": 19.255, "b": 9.033, "c": 11.109, "beta": 106.69}, "sites": [["Ba", "4i", 0.0057, 0, 0.8166], ["Ba", "4i", 0.4978, 0, 0.7908], ["Ba", "8j", 0.1464, 0.2563, 0.5684], ["Ba", "8j", 0.1655, 0.2636, 0.0877], ["Pt", "4g", 0, 0.2587, 0], ["Bi", "2c", 0, 0, 0.5], ["Bi", "4i", 0.2983, 0, 0.6427], ["Bi", "4i", 0.3104, 0, 0.1619]], "relaxed_in": "r²SCAN+rVV10", "starting_structure": "a calculated one from the Alexandria database"}, "values": {"filled_shells": {"Ba 5p": {"electrons_per_atom": 6.0, "centre_eV": -14.49, "lower_mark_eV": -14.8, "upper_mark_eV": -14.2}, "Pt 5d": {"electrons_per_atom": 9.5, "centre_eV": -3.19, "lower_mark_eV": -3.4, "upper_mark_eV": -3.0}, "Bi 6s": {"electrons_per_atom": 1.9, "centre_eV": -10.37, "lower_mark_eV": -10.8, "upper_mark_eV": -10.3}, "Bi 6p": {"electrons_per_atom": 4.9, "centre_eV": -1.86, "lower_mark_eV": -2.5, "upper_mark_eV": -1.5}}, "states_at_the_fermi_level_per_eV_per_atom": 0.15, "mean_states_per_eV_per_atom_in_ranges_from_the_fermi_level": {"−1.5 to 0 eV": 0.26, "−0.3 to 0 eV": 0.43, "0 to 0.3 eV": 0.44, "0 to 1.5 eV": 1.06}, "shares_at_the_fermi_level_percent": {"Ba 5d": 61, "Bi 6p": 8, "Pt 5d": 1, "Bi 6s": 1, "the rest": 28}, "states_at_the_fermi_level_per_eV_per_atom_of_its_element": {"Ba 5d": 0.15, "Pt 5d": 0.018, "Bi 6s": 0.006, "Bi 6p": 0.049}}, "ground_state": {"method": "r²SCAN+rVV10", "program": "our DFT code", "energy_above_hull_meV_per_atom": 100, "magnetic_order": "ferromagnetic"}, "notes_on_the_results": {"notes": ["Within 1.5 eV of the Fermi level the density of states, per eV and atom and averaged over about 0.1 eV, is highest (1.42) at the lower end of that range. Unaveraged, it is under 0.002, as in a gap or a very light band, from about −1.28 to −0.83 eV.", "The remaining notes are on the crystal's structure and ground state.", "DFT often gives a metal weak moments that the real one lacks, so this one's may not be real.", "The ground state's bands, in r²SCAN+rVV10, touch or overlap only slightly, and that functional can close a real gap."]}, "run_times": {"this_property": ["Our DFT code, r²SCAN+rVV10 single point with density of states, with its SCF unconverged, 2 runs (19 atoms, 100 k-points, 448-point k-mesh for the density of states, spin-polarised): 25 to 30 min each on 16 vCPUs (Intel Xeon).", "Our DFT code, r²SCAN+rVV10 single point with density of states, 2 runs (19 atoms, 100 k-points, 448-point k-mesh for the density of states, spin-polarised): 21 min each on 32 vCPUs (Intel Xeon).", "Together these used 37 vCPU-hours.", "Of these, the runs added for the analysis of the shells (methods run: r²SCAN+rVV10) used 18 vCPU-hours.", "Of these, the runs added for the analysis of the Fermi level (methods run: r²SCAN+rVV10) used 19 vCPU-hours.", "A calculation may also rest on runs that weren't added for it."]}}